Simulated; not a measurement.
{"material": "amorphous Si₀.₉Zr₀.₁O₂ on GaN", "family": "amorphous insulators on GaN and silicon carbide", "design": {"channel": "GaN", "host": "Si", "guest": "Zr", "share": 0.1, "nitrogen": 0}, "what": "one cell of amorphous Si₀.₉Zr₀.₁O₂", "formula": "Zr4O76Si34", "method": "Quenched from the melt with the learned potential PET-MAD, which also gave the vibrations, and relaxed with its cell in r²SCAN (our DFT code). The gap with vibrations is from one snapshot, so its difference from the gap at rest is noisy. A gap is at Γ. It passes over one filled level for every 20 anions, and up to as many empty ones that are spread over fewer than ten atoms. The optical permittivity is from r²SCAN in VASP.", "check_against_measurements": {"summary": "Barriers for holes were compared with 18 photoemission values from three groups, mostly of simple oxides on GaN. A change of insulator within one group's values was 0.63 eV off, against 1.03 eV for predicting no change, but among the metal oxides alone it was hardly better than predicting no change. Barriers for electrons failed the same check (1.6 eV off, no better than no change), and oxynitrides, the interface's own dipole and the other properties are unchecked.", "properties": {"barrier for holes": {"bar": "missed, with an error in a change of 0.63 eV, where 0.5 was allowed and predicting no change gives 1.03", "least_change_taken_as_resolved": "0.65 eV"}}, "failed": {"barrier for electrons": "an error in a change of 1.63 eV, against a bar of 0.50 and 1.60 for predicting no change"}}, "known_limit": "Against 12 measured cases on GaN and SiC, ten of this method's conduction edges were within about 0.8 eV, as often high as low. MgO's was about 3 eV too low, and that of an oxide of Al and Ti 1.5 eV too high. So a change in the barrier for electrons between insulators was no better than predicting none.", "caveats": ["By our own rule, a cell is partly crystallised if its cations' strongest Bragg peak is over half a perfect crystal's. Glassy ones have 0.15 to 0.4 of it, and some lie between.", "The hybrid's gaps of these glasses can miss those of real films by about 2 eV either way. Silica's is 9.9 eV against a measured 8.9 (Afanas'ev and Stesmans, 2000), and MgO's barriers on GaN are 2.3 eV for holes and 0.1 for electrons, against a measured 1.2 and 2.8 (Supardan and colleagues, 2019)."], "quench_ps": 13.8, "partly_crystallised": false, "density_g_cm3": 2.355, "optical_permittivity_zz": 2.193, "gap_ev": {"r2scan": 5.303, "hse06": 6.509, "dielectric_dependent_pbe0": 9.453, "dielectric_dependent_pbe0_with_vibrations": 9.007}, "cations": {"Si": {"anions_around": 4.029, "median_bond_angstrom": 1.623}, "Zr": {"anions_around": 6.25, "median_bond_angstrom": 2.151}}, "largest_force_left_ev_angstrom": 0.031, "structure_from_learned_potential": {"lattice_angstrom": [[12.104, 0.0, 0.0], [0.0, 12.104, 0.0], [0.0, 0.0, 12.104]], "sites_fractional": [["Si", 0.8454, 0.5918, 0.4022], ["O", 0.5953, 0.9707, 0.9318], ["O", 0.0139, 0.4264, 0.1427], ["O", 0.4807, 0.3291, 0.7413], ["O", 0.3645, 0.396, 0.5615], ["O", 0.7153, 0.9181, 0.4954], ["Si", 0.2252, 0.6871, 0.1304], ["Si", 0.6768, 0.3565, 0.1589], ["O", 0.1222, 0.4146, 0.8967], ["Zr", 0.0915, 0.2791, 0.0266], ["O", 0.3293, 0.4245, 0.9453], ["O", 0.813, 0.3001, 0.6316], ["Zr", 0.372, 0.1993, 0.0575], ["O", 0.49, 0.2621, 0.9559], ["O", 0.3601, 0.0916, 0.4073], ["O", 0.4069, 0.2325, 0.248], ["O", 0.7529, 0.8572, 0.0171], ["Zr", 0.1409, 0.0421, 0.0786], ["O", 0.5209, 0.2301, 0.4341], ["O", 0.5356, 0.0402, 0.5387], ["Si", 0.5275, 0.532, 0.1388], ["Si", 0.0016, 0.4832, 0.8612], ["O", 0.9233, 0.5498, 0.3], ["O", 0.2428, 0.5589, 0.099], ["Si", 0.7509, 0.1206, 0.1138], ["Si", 0.2511, 0.4283, 0.8369], ["O", 0.18, 0.6967, 0.2554], ["O", 0.1402, 0.9178, 0.9834], ["O", 0.7845, 0.7895, 0.8125], ["O", 0.3823, 0.1883, 0.6042], ["O", 0.3706, 0.591, 0.5866], ["O", 0.9294, 0.3056, 0.9962], ["O", 0.9193, 0.5086, 0.9675], ["O", 0.4111, 0.4112, 0.3685], ["Si", 0.0683, 0.2377, 0.4027], ["Si", 0.4805, 0.0195, 0.8819], ["O", 0.5582, 0.5879, 0.2552], ["O", 0.1371, 0.4928, 0.3056], ["O", 0.5028, 0.1214, 0.8003], ["Si", 0.1841, 0.6078, 0.3564], ["Si", 0.3063, 0.4474, 0.0766], ["O", 0.5707, 0.7518, 0.7898], ["Si", 0.9738, 0.1054, 0.2332], ["O", 0.8687, 0.163, 0.7917], ["O", 0.4284, 0.9294, 0.7997], ["O", 0.3411, 0.7552, 0.1334], ["Si", 0.4883, 0.3129, 0.3333], ["Si", 0.3012, 0.1572, 0.3058], ["O", 0.0223, 0.9914, 0.184], ["O", 0.0248, 0.1219, 0.9549], ["Si", 0.6391, 0.9201, 0.0472], ["Si", 0.8421, 0.8505, 0.9172], ["Si", 0.0302, 0.6016, 0.5519], ["Si", 0.3925, 0.504, 0.4785], ["O", 0.9096, 0.5361, 0.5102], ["Si", 0.4527, 0.7528, 0.0594], ["O", 0.6468, 0.925, 0.6972], ["O", 0.8063, 0.1095, 0.9951], ["Si", 0.766, 0.2063, 0.7139], ["Si", 0.7211, 0.7824, 0.4872], ["Si", 0.0742, 0.6983, 0.7368], ["O", 0.4213, 0.4496, 0.1429], ["Si", 0.3008, 0.6342, 0.6848], ["O", 0.0971, 0.8006, 0.8173], ["O", 0.667, 0.0182, 0.1346], ["O", 0.1384, 0.7197, 0.0352], ["O", 0.1961, 0.2248, 0.3577], ["O", 0.2713, 0.0904, 0.1919], ["O", 0.6775, 0.2322, 0.1131], ["O", 0.8928, 0.9655, 0.8718], ["O", 0.9812, 0.694, 0.6391], ["O", 0.5232, 0.5457, 0.4684], ["O", 0.5455, 0.8402, 0.1004], ["O", 0.0459, 0.6011, 0.8236], ["O", 0.8046, 0.4026, 0.1544], ["O", 0.5053, 0.6307, 0.0545], ["Si", 0.6799, 0.7992, 0.729], ["O", 0.9975, 0.3416, 0.3473], ["O", 0.4106, 0.7743, 0.937], ["Zr", 0.9576, 0.3752, 0.6048], ["O", 0.179, 0.682, 0.6552], ["O", 0.622, 0.7326, 0.4106], ["O", 0.2694, 0.3282, 0.7497], ["O", 0.7105, 0.7369, 0.6139], ["O", 0.6715, 0.2506, 0.8017], ["O", 0.2211, 0.1719, 0.9894], ["O", 0.0819, 0.4908, 0.6023], ["O", 0.3609, 0.7409, 0.7332], ["O", 0.8441, 0.1259, 0.2101], ["O", 0.6205, 0.4524, 0.0856], ["O", 0.7239, 0.542, 0.386], ["O", 0.2409, 0.3361, 0.1103], ["Si", 0.9018, 0.4156, 0.0639], ["Si", 0.4466, 0.7981, 0.8119], ["O", 0.0923, 0.6516, 0.4456], ["O", 0.2738, 0.5455, 0.7828], ["O", 0.8325, 0.724, 0.4299], ["O", 0.0015, 0.1277, 0.3618], ["Si", 0.0791, 0.8044, 0.951], ["O", 0.9476, 0.7869, 0.9694], ["Si", 0.0154, 0.4536, 0.2762], ["Si", 0.602, 0.602, 0.3811], ["Si", 0.9019, 0.0957, 0.9027], ["Si", 0.45, 0.1361, 0.5003], ["O", 0.4084, 0.0547, 0.9911], ["O", 0.0518, 0.2587, 0.5329], ["O", 0.6044, 0.3476, 0.2723], ["O", 0.7223, 0.1092, 0.6296], ["Si", 0.6553, 0.0014, 0.5878], ["O", 0.3038, 0.5798, 0.401], ["O", 0.0554, 0.1903, 0.1619], ["Si", 0.5394, 0.2467, 0.8296], ["Si", 0.3737, 0.3113, 0.6607], ["O", 0.9509, 0.4085, 0.7663]]}, "structure_after_r2scan": {"lattice_angstrom": [[11.843, 0.061, 0.222], [0.061, 12.706, -0.232], [0.222, -0.232, 11.891]], "sites_fractional": [["Si", 0.8496, 0.5924, 0.4007], ["O", 0.5863, 0.9641, 0.9311], ["O", 0.0162, 0.4166, 0.1445], ["O", 0.4894, 0.3092, 0.7372], ["O", 0.3767, 0.4011, 0.5754], ["O", 0.7121, 0.9083, 0.484], ["Si", 0.2264, 0.68, 0.134], ["Si", 0.6698, 0.3608, 0.1534], ["O", 0.1212, 0.4149, 0.8964], ["Zr", 0.092, 0.281, 0.0248], ["O", 0.3366, 0.4273, 0.9406], ["O", 0.8162, 0.2855, 0.6317], ["Zr", 0.37, 0.2009, 0.0573], ["O", 0.4896, 0.2537, 0.9528], ["O", 0.3643, 0.0934, 0.3971], ["O", 0.4041, 0.235, 0.2443], ["O", 0.7541, 0.8783, 0.0263], ["Zr", 0.1384, 0.0501, 0.0679], ["O", 0.5234, 0.2294, 0.4253], ["O", 0.5411, 0.0465, 0.5295], ["Si", 0.5308, 0.542, 0.1302], ["Si", 0.0007, 0.4831, 0.8658], ["O", 0.9347, 0.547, 0.2997], ["O", 0.2273, 0.5589, 0.0839], ["Si", 0.7401, 0.1309, 0.1082], ["Si", 0.2535, 0.4275, 0.8362], ["O", 0.1835, 0.6832, 0.2642], ["O", 0.1406, 0.9194, 0.9842], ["O", 0.783, 0.8065, 0.8162], ["O", 0.3796, 0.1923, 0.5944], ["O", 0.3887, 0.5889, 0.5939], ["O", 0.9286, 0.3083, 0.992], ["O", 0.9177, 0.5057, 0.9786], ["O", 0.3974, 0.402, 0.3753], ["Si", 0.0641, 0.2442, 0.4061], ["Si", 0.4724, 0.0143, 0.8799], ["O", 0.5635, 0.5939, 0.2495], ["O", 0.1491, 0.4866, 0.3028], ["O", 0.4991, 0.1088, 0.7967], ["Si", 0.1878, 0.598, 0.3619], ["Si", 0.3033, 0.4537, 0.073], ["O", 0.5694, 0.7629, 0.7865], ["Si", 0.9645, 0.1208, 0.2299], ["O", 0.8795, 0.1478, 0.7808], ["O", 0.4161, 0.9241, 0.8014], ["O", 0.3498, 0.7345, 0.143], ["Si", 0.4828, 0.3124, 0.3333], ["Si", 0.3004, 0.1586, 0.3029], ["O", 0.0148, 0.0103, 0.1781], ["O", 0.0255, 0.1236, 0.9519], ["Si", 0.6309, 0.9308, 0.052], ["Si", 0.8451, 0.8614, 0.9223], ["Si", 0.0242, 0.5941, 0.5587], ["Si", 0.3962, 0.4984, 0.4843], ["O", 0.9002, 0.5405, 0.5149], ["Si", 0.4628, 0.753, 0.0659], ["O", 0.644, 0.9294, 0.6914], ["O", 0.8008, 0.112, 0.9874], ["Si", 0.7751, 0.1887, 0.7062], ["Si", 0.7217, 0.7788, 0.4835], ["Si", 0.0767, 0.687, 0.7466], ["O", 0.4138, 0.4776, 0.1431], ["Si", 0.3065, 0.6269, 0.692], ["O", 0.1062, 0.786, 0.8262], ["O", 0.6492, 0.0372, 0.1309], ["O", 0.141, 0.7335, 0.0505], ["O", 0.1949, 0.2258, 0.3608], ["O", 0.2671, 0.0977, 0.1866], ["O", 0.671, 0.2412, 0.1041], ["O", 0.9042, 0.9656, 0.8743], ["O", 0.979, 0.6833, 0.6536], ["O", 0.5292, 0.5297, 0.4572], ["O", 0.5459, 0.8464, 0.1104], ["O", 0.0468, 0.5959, 0.8338], ["O", 0.7993, 0.4028, 0.1595], ["O", 0.5271, 0.6396, 0.0474], ["Si", 0.6813, 0.8122, 0.729], ["O", 0.0001, 0.3503, 0.3578], ["O", 0.4141, 0.7852, 0.9494], ["Zr", 0.9481, 0.3788, 0.6043], ["O", 0.1821, 0.6663, 0.6577], ["O", 0.6177, 0.7224, 0.4191], ["O", 0.2715, 0.3262, 0.751], ["O", 0.7199, 0.7466, 0.6144], ["O", 0.6761, 0.2259, 0.7996], ["O", 0.2211, 0.1771, 0.9846], ["O", 0.0768, 0.4863, 0.5994], ["O", 0.3548, 0.7302, 0.7525], ["O", 0.8321, 0.139, 0.2064], ["O", 0.6166, 0.4508, 0.078], ["O", 0.7291, 0.544, 0.3764], ["O", 0.2448, 0.3429, 0.1054], ["Si", 0.9008, 0.4129, 0.0675], ["Si", 0.441, 0.8003, 0.8183], ["O", 0.0878, 0.6409, 0.4505], ["O", 0.2749, 0.5376, 0.7819], ["O", 0.8356, 0.72, 0.4229], ["O", 0.9887, 0.1457, 0.3612], ["Si", 0.0829, 0.807, 0.961], ["O", 0.9467, 0.7956, 0.976], ["Si", 0.0241, 0.45, 0.2789], ["Si", 0.6042, 0.5988, 0.3776], ["Si", 0.9051, 0.092, 0.8974], ["Si", 0.4544, 0.1372, 0.4905], ["O", 0.3991, 0.0566, 0.9914], ["O", 0.0493, 0.2643, 0.5398], ["O", 0.5961, 0.3556, 0.27], ["O", 0.7355, 0.0958, 0.6165], ["Si", 0.6579, 0.9973, 0.5783], ["O", 0.3051, 0.5738, 0.4147], ["O", 0.0509, 0.1999, 0.1605], ["Si", 0.5409, 0.2283, 0.8243], ["Si", 0.3793, 0.3081, 0.6594], ["O", 0.9427, 0.4157, 0.7688]]}, "run_times": ["r²SCAN and HSE06 on the channel's crystal in our DFT code (4 atoms): 11 s on 16 vCPUs (Intel Xeon).", "melt, quench and vibrations of the glass with PET-MAD, 6 runs (114 atoms): 2,374 to 2,482 s each on 4 vCPUs (AMD EPYC).", "r²SCAN relaxation of the glass in our DFT code, 6 runs (114 atoms): 124 to 277 s each on 16 vCPUs (AMD EPYC, Intel Xeon).", "levels of the glass in our DFT code, once with HSE06 and twice with dielectric-dependent PBE0, 6 runs (114 atoms): 188 to 464 s each on 16 vCPUs (AMD EPYC, Intel Xeon).", "melt and quench of the insulator on the channel with PET-MAD, 10 runs (297 atoms): 1,053 to 2,272 s each on 16 vCPUs (AMD EPYC, Intel Xeon).", "r²SCAN relaxation of the stack in our DFT code, 10 runs (387 atoms): 348 to 521 s each on 16 vCPUs (AMD EPYC)."]}